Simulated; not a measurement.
{"formula": "BaMgTaN3", "space_group": "Cmcm", "property": "electric field gradients and quadrupole couplings", "method": {"name": "r²SCAN", "program": "dft", "known_error": "In our tests on 74 crystals, 83 quadrupole couplings of various elements lay typically 10% from the measured ones, and within 25% four times in five, though small ones can be far off."}, "notes": ["The gradients are for atoms at rest. Vzz is the tensor's principal value of largest size. A coupling is the size of eQVzz/h, for the isotope's tabulated quadrupole moment Q (Stone, IAEA, INDC(NDS)-0833, 2021). A site's number counts its element's sites in the structure's order.", "Spin–orbit coupling is left out, which can move the gradients at and beside Ta. In our tests it moved some heavy elements' by next to nothing, and Bi's in Bi₂Se₃ by over half.", "The remaining notes are on the crystal's structure and ground state.", "The gap in r²SCAN is typically 20 to 30% too narrow, by our tests."], "values": {"sites": {"Ba": {"Vzz_1e21_V_per_m2": 18.4, "asymmetry": 0.02, "isotope": "137Ba", "quadrupole_coupling_size_MHz": 105, "highest_NQR_line_MHz": 52.4}, "Mg": {"Vzz_1e21_V_per_m2": 0.59, "asymmetry": 0.24, "isotope": "25Mg", "quadrupole_coupling_size_MHz": 2.83, "highest_NQR_line_MHz": 0.839}, "Ta": {"Vzz_1e21_V_per_m2": 19.4, "asymmetry": 0.12, "isotope": "181Ta", "quadrupole_coupling_size_MHz": 1486, "highest_NQR_line_MHz": 318}, "N1": {"Vzz_1e21_V_per_m2": -0.95, "asymmetry": 0.0, "Vzz_axis": "along b (towards a neighbouring Ta)", "isotope": "14N", "quadrupole_coupling_size_MHz": 0.469, "highest_NQR_line_MHz": 0.353}, "N2": {"Vzz_1e21_V_per_m2": 1.76, "asymmetry": 0.14, "Vzz_axis": "at 86° to its shortest bond (to Ta)", "isotope": "14N", "quadrupole_coupling_size_MHz": 0.869, "highest_NQR_line_MHz": 0.682}}}, "structure": {"cell": {"a": 5.757, "b": 10.706, "c": 5.713}, "sites": [["Ba", "4c", 0, 0.24, 0.25], ["Mg", "4c", 0, 0.935, 0.25], ["Ta", "4c", 0, 0.5577, 0.25], ["N", "4c", 0, 0.7347, 0.25], ["N", "8e", 0.2613, 0, 0]], "relaxed_in": "r²SCAN", "starting_structure": "a calculated one from the Alexandria database"}, "ground_state": {"method": "r²SCAN", "program": "dft", "energy_above_hull_meV_per_atom": 1, "magnetic_order": "none"}, "notes_on_the_results": {"notes": ["By Löwdin's projections, N1's p orbital along the axis of Vzz holds 1.45 electrons, and the two across it 1.43 each on average; N2's p orbital along the axis of Vzz holds 1.47 electrons, and the two across it 1.49 each on average. These counts move charge from anions to cations, so they compare only between sites with like neighbours, and to about 0.03 electron. In our tests an imbalance of under 0.2 electron followed the gradient poorly."]}, "run_times": {"this_property": ["r²SCAN single point with electric field gradients (12 atoms, 240 k-points): 12 s on 4 vCPUs (AMD EPYC).", "r²SCAN single point (12 atoms, 240 k-points): 18 s on 4 vCPUs (AMD EPYC).", "Together these used 2.0 vCPU-minutes."]}}